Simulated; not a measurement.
{"formula": "LiBa3Ru2O9", "space_group": "Cmcm", "property": "orbital make-up of the electronic states", "method": {"name": "r²SCAN, with Löwdin's projections of the states", "program": "our DFT code", "known_error": "In our tests on 61 crystals, our DFT code and VASP agreed within 0.05 eV on a centre and 1 point on a share nine times in ten, but another choice of orbitals often changes a share by 10 to 60% of itself, and typically moves a centre by 0.1 eV, or by 0.3 for an early metal's d and 0.7 for a metal's p."}, "notes": ["Our DFT code projects the states on free atoms' orbitals, made orthogonal by Löwdin's method, and our own script averages over energy, so counts and shares are approximate.", "A shell's centre is the mean energy of the middle 80% of its filled states, over all its element's atoms, and its marks are the means around their 10% and 90% points. Its count includes its share of the bonds, so a formally empty shell has one too.", "What a shell has below the lowest energy that is counted, as in the 2s bands of N, O and F, is left out, so its count can be short.", "Energies are from the valence-band top, and states are counted down to −12 eV, or −17 for Ba 5p. A shell may have gaps between its marks, so its centre is a mean and needn't be a level. Weight in a distant band can pull a mark far out, and the centre too.", "The shares of the highest filled and the lowest empty state are means over any states that are degenerate with them. Those within 0.3 eV can differ, since a flatter band nearby can outweigh that state.", "The rest of the states lies in shells that aren't named, such as most elements' outer s, or in no orbital, as between the atoms. Most metals' empty p shells aren't projected on, so their neighbours' counts and shares take in part of that weight.", "The empty d shell of Ba is projected on for the shares, and not for the counts.", "The d shell of Ba is wide enough to take in part of the neighbours' states, so its weight in the filled states can be too high.", "These states are calculated without spin–orbit coupling, which would split Ba 5p.", "The remaining notes are on the crystal's structure and ground state.", "r²SCAN can choose the wrong magnetic order, or give one to a crystal that really has none."], "caution": "The crystal's structure or ground state is in some doubt; see the notes after the results.", "structure": {"cell": {"a": 5.774, "b": 10.067, "c": 14.117}, "sites": [["Li", "4a", 0, 0, 0], ["Ba", "4c", 0, 0.0129, 0.25], ["Ba", "8f", 0, 0.325, 0.5905], ["Ru", "8f", 0, 0.3452, 0.1514], ["O", "4c", 0, 0.4952, 0.25], ["O", "8f", 0, 0.1854, 0.083], ["O", "8g", 0.2212, 0.2692, 0.25], ["O", "16h", 0.2418, 0.4207, 0.0856]], "relaxed_in": "r²SCAN", "starting_structure": "a measured one from the Crystallography Open Database"}, "values": {"filled_shells": {"Ba 5p": {"electrons_per_atom": 5.9, "centre_eV": -11.31, "lower_mark_eV": -11.6, "upper_mark_eV": -10.2}, "Ru 4d": {"electrons_per_atom": 5.6, "centre_eV": -4.56, "lower_mark_eV": -6.1, "upper_mark_eV": -0.2}, "O 2p": {"electrons_per_atom": 5.0, "centre_eV": -2.91, "lower_mark_eV": -5.6, "upper_mark_eV": -1.0}}, "shares_within_0.3_eV_of_the_valence_band_top_percent": {"O 2p": 52, "Ru 4d": 42, "Ba 5d": 4, "the rest": 3}, "shares_within_0.3_eV_of_the_conduction_band_bottom_percent": {"O 2p": 56, "Ru 4d": 40, "Ba 5d": 2, "the rest": 2}, "shares_of_the_highest_filled_state_percent": {"O 2p": 59, "Ru 4d": 37, "Ba 5d": 1, "the rest": 3}, "shares_of_the_lowest_empty_state_percent": {"O 2p": 55, "Ru 4d": 39, "Ba 5d": 3, "the rest": 3}}, "ground_state": {"method": "r²SCAN", "program": "our DFT code", "energy_above_hull_meV_per_atom": 0, "magnetic_order": "antiferromagnetic", "kind_of_order_is_decided_in_this_method": false}, "notes_on_the_results": {"notes": ["The highest energy at which Ba 5p holds most of the states is −10.95 eV, and the next band begins 4.60 eV above that.", "The remaining notes are on the crystal's structure and ground state.", "The crystal's relaxation began in space group P6_3/mmc with 30 atoms in the primitive cell, and didn't keep that symmetry.", "The magnetic order is undecided, since the states that were compared may fill their orbitals differently.", "Against the structure on which the magnetic orders were first compared, the lowest one's relaxation shifts atoms by up to 0.13 Å.", "Without a U, the gap in r²SCAN of a compound with moments on an open d shell can be several times too narrow.", "The ground state leaves out spin–orbit coupling, which is strong on Ru, and can change or remove the moments, and with them the order and any gap."]}, "run_times": {"this_property": ["Our DFT code, r²SCAN single point with density of states, 2 runs (60 atoms, 45 k-points, 240-point k-mesh for the density of states, spin-polarised): 24 to 25 min each on 16 vCPUs (AMD EPYC).", "Of these, the runs added for the analysis of the shells (methods run: r²SCAN) used 6.6 vCPU-hours.", "Of these, the runs added for the analysis of the band edges (methods run: r²SCAN) used 6.5 vCPU-hours.", "A calculation may also rest on runs that weren't added for it."]}}